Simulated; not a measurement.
{"formula": "LaPt5Si3", "space_group": "Cmcm", "property": "orbital make-up of the electronic states", "method": {"name": "r²SCAN, with Löwdin's projections of the states", "program": "our DFT code", "known_error": "In our tests on 61 crystals, our DFT code and VASP agreed within 0.05 eV on a centre and 1 point on a share nine times in ten, but another choice of orbitals often changes a share by 10 to 60% of itself, and typically moves a centre by 0.1 eV, or by 0.3 for an early metal's d and 0.7 for a metal's p."}, "notes": ["Our DFT code projects the states on free atoms' orbitals, made orthogonal by Löwdin's method, and our own script averages over energy, so counts and shares are approximate.", "A shell's centre is the mean energy of the middle 80% of its filled states, over all its element's atoms, and its marks are the means around their 10% and 90% points. Its count includes its share of the bonds, so a formally empty shell has one too.", "Energies are from the Fermi level, and states are counted down to −12 eV, or −17 for La 5d and Si 3p. A shell may have gaps between its marks, so its centre is a mean and needn't be a level. Weight in a distant band can pull a mark far out, and the centre too.", "Densities of states are of both spins, and are converged to about 5%, except beside narrow peaks and in dips. Those at the Fermi level are averaged over about 0.1 eV, so beside a steep edge they take in its tail.", "The rest of the states lies in shells that aren't named, such as most elements' outer s, or in no orbital, as between the atoms. Most metals' empty p shells aren't projected on, so their neighbours' counts and shares take in part of that weight.", "The d shell of La is wide enough to take in part of the neighbours' states, so its weight in the filled states and at the Fermi level can be too high.", "The f shell of La is empty in the free atom, so its count is mixed in from other states, and its weight in the filled states and at the Fermi level depends much on the projection.", "These states are calculated without spin–orbit coupling, which would split Pt 5d."], "structure": {"cell": {"a": 3.938, "b": 12.447, "c": 12.737}, "sites": [["La", "4c", 0, 0.1567, 0.25], ["Pt", "4a", 0, 0, 0], ["Pt", "8f", 0, 0.2087, 0.5812], ["Pt", "8f", 0, 0.4521, 0.1455], ["Si", "4c", 0, 0.8847, 0.25], ["Si", "8f", 0, 0.3857, 0.5372]], "relaxed_in": "r²SCAN", "starting_structure": "a calculated one from the Alexandria database"}, "values": {"filled_shells": {"La 5d": {"electrons_per_atom": 2.0, "centre_eV": -2.97, "lower_mark_eV": -7.5, "upper_mark_eV": -0.5}, "La 4f": {"electrons_per_atom": 0.2, "centre_eV": -2.06, "lower_mark_eV": -5.3, "upper_mark_eV": -0.3}, "Pt 5d": {"electrons_per_atom": 9.0, "centre_eV": -4.13, "lower_mark_eV": -6.7, "upper_mark_eV": -1.9}, "Si 3p": {"electrons_per_atom": 2.8, "centre_eV": -4.67, "lower_mark_eV": -7.7, "upper_mark_eV": -1.0}}, "states_at_the_fermi_level_per_eV_per_atom": 0.3, "mean_states_per_eV_per_atom_in_ranges_from_the_fermi_level": {"−1.5 to 0 eV": 0.39, "−0.3 to 0 eV": 0.32, "0 to 0.3 eV": 0.3, "0 to 1.5 eV": 0.38}, "shares_at_the_fermi_level_percent": {"Pt 5d": 41, "Si 3p": 29, "La 5d": 13, "La 4f": 2, "the rest": 15}, "states_at_the_fermi_level_per_eV_per_atom_of_its_element": {"La 5d": 0.35, "La 4f": 0.067, "Pt 5d": 0.22, "Si 3p": 0.26}}, "ground_state": {"method": "r²SCAN", "program": "our DFT code", "energy_above_hull_meV_per_atom": 67, "magnetic_order": "none"}, "notes_on_the_results": {"notes": ["Within 1.5 eV of the Fermi level the density of states, per eV and atom and averaged over about 0.1 eV, is highest (0.65) at the upper end of that range. Within 1.5 eV of the Fermi level it is lowest (0.28) at +0.10 eV."]}, "run_times": {"this_property": ["Our DFT code, r²SCAN single point with density of states (18 atoms, 300 k-points, 1,944-point k-mesh for the density of states): 83 s on 16 vCPUs (AMD EPYC)."]}}